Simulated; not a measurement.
{"formula": "Zr2AlSi2", "space_group": "C2/c", "property": "plasma frequency and Fermi velocity", "method": {"name": "r²SCAN", "program": "The DFT code and BoltzTraP2 26.3.1", "known_error": "In our tests on 28 metals, its plasma frequencies missed the measured ones by 13% in the median and were mostly too high, most of all in the magnets Fe and FeSn, at 1.7 and 2.6 times the measured."}, "notes": ["BoltzTraP2 interpolated the bands from 2613 irreducible k-points. The sums over the Fermi surface are at 300 K, without spin–orbit coupling. The plasma frequency is Drude's, unscreened. All electrons are taken to have one mean free path λ, which isn't calculated. Correlations that make electrons heavier are left out."], "values": {"plasma_frequency_eV": 3.91, "rms_fermi_velocity_1e5_m_per_s": 4.88, "resistivity_times_mean_free_path_1e-16_ohm_m2": 16.5, "lowest_plasma_frequency_eV": 3.64, "highest_plasma_frequency_eV": 4.18, "resistivity_times_mean_free_path_along_best_axis_1e-16_ohm_m2": 14.6, "resistivity_times_mean_free_path_along_worst_axis_1e-16_ohm_m2": 18.6}, "structure": {"cell": {"a": 9.279, "b": 5.232, "c": 7.253, "beta": 105.14}, "sites": [["Zr", "8f", 0.149, 0.136, 0.1467], ["Al", "4e", 0, 0.6853, 0.25], ["Si", "8f", 0.1379, 0.3653, 0.4979]], "relaxed_in": "r²SCAN", "starting_structure": "a calculated one from the Alexandria database"}, "ground_state": {"method": "r²SCAN", "program": "dft", "energy_above_hull_meV_per_atom": 22, "magnetic_order": "none"}, "notes_on_the_results": {"notes": ["The plasma frequency is 4.18 eV at 6° from the normal to the bc plane, 3.88 along b and 3.64 at 6° from c, with a root mean square of 3.91. On their own k-mesh, these sums have 0.42 states per eV and atom at the Fermi level.", "The resistivity times λ is 14.6 × 10⁻¹⁶ Ω m² at 5° from a, 16.9 along b and 18.6 at 5° from the normal to the ab plane, with a harmonic mean of 16.5.", "The remaining notes are on the crystal's structure and ground state.", "Another structure of this formula, one from Alexandria in space group Immm, lies 18 meV per atom below the crystal."]}, "run_times": {"this_property": ["r²SCAN single point with band energies, 8 runs (10 atoms, 240 k-points): from 11 s (bands at 349 k-points) to 40 s (bands at 1,307 k-points) on 16 vCPUs, summing to 2.2 min.", "BoltzTraP2, band interpolation and Boltzmann transport, 4 runs (10 atoms, 4 bands): from 3 s (349 irreducible k-points) to 19 s (2,613 irreducible k-points) on 4 vCPUs (AMD EPYC), summing to 33 s.", "Together these used 38 vCPU-minutes."]}}